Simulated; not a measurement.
{"formula": "Cu2ZnGeS4", "space_group": "I-4", "property": "Seebeck coefficient against doping and temperature", "of": {"carriers": "electrons"}, "method": {"name": "Boltzmann equation at a constant relaxation time, on HSE06's bands with spin–orbit coupling, as our own script fitted them to its levels and r²SCAN's", "program": "The DFT code and BoltzTraP2 26.3.1"}, "notes": ["BoltzTraP2 interpolated the bands from 294 k-points that symmetry leaves distinct, and misses further points near the edges by about 1 meV.", "Each mass is that of one parabolic band with as many electrons and the same conductivity or Seebeck coefficient.", "The values without an axis are for grains of all orientations side by side.", "While one sign of carrier conducts, the coefficient depends on how the relaxation time changes with energy, and not on its length. The second set of values has scattering in proportion to the density of states, which in doped crystals missed measurements by more, nearly always falling short, and sometimes had the wrong sign.", "Doping only moves the Fermi level in the static crystal's bands, which is crude at 10²¹ per cm³. Phonon drag and polarons are left out, and whether the crystal can be so doped or so heated isn't calculated.", "The remaining notes are on the crystal's structure and ground state.", "r²SCAN puts Cu's and Ag's filled d levels too high, so such a compound's gap is typically 0.6 to 1.1 eV too narrow, and can close."], "caution": "Some of these results are doubtful; see the notes after them.", "values": {"net_doping_per_cm3": [1e+18, 1e+19, 1e+20, 1e+21], "seebeck_coefficient_microvolt_per_K": {"300 K": [-310, -145, -85, -29], "600 K": [-464, -281, -152, -60], "900 K": [-568, -375, -209, -90]}, "seebeck_coefficient_with_scattering_by_density_of_states_microvolt_per_K": {"300 K": [-244, -73, 5, 5], "600 K": [-344, -155, -19, 7], "900 K": [-425, -231, -66, 3]}, "seebeck_coefficient_by_axis_microvolt_per_K": {"a": {"300 K": [-311, -147, -89, -35], "600 K": [-471, -288, -160, -68], "900 K": [-579, -386, -221, -99]}, "c": {"300 K": [-307, -141, -75, -2], "600 K": [-448, -264, -130, -22], "900 K": [-538, -345, -176, -45]}}, "conductivity_over_relaxation_time_1e18_per_ohm_m_s": {"300 K": [0.12, 1.1, 7.4, 37], "600 K": [0.089, 0.85, 6.5, 36], "900 K": [0.065, 0.64, 5.5, 33]}, "conductivity_over_relaxation_time_by_axis_1e18_per_ohm_m_s": {"a": {"300 K": [0.12, 1.1, 7.9, 46], "600 K": [0.092, 0.88, 7.1, 44], "900 K": [0.071, 0.69, 6.1, 41]}, "c": {"300 K": [0.12, 1.1, 6.5, 20], "600 K": [0.083, 0.78, 5.4, 19], "900 K": [0.055, 0.53, 4.2, 17]}}, "fermi_level_above_the_conduction_band_bottom_eV": {"300 K": [-0.02, 0.06, 0.19, 0.42], "600 K": [-0.13, 0.0, 0.16, 0.41], "900 K": [-0.28, -0.09, 0.11, 0.38]}, "conductivity_mass_in_electron_masses": {"300 K": [0.24, 0.26, 0.38, 0.75], "600 K": [0.32, 0.33, 0.43, 0.79], "900 K": [0.43, 0.44, 0.52, 0.86]}, "seebeck_mass_in_electron_masses": {"300 K": [0.24, 0.27, 0.64, 0.96], "600 K": [0.4, 0.44, 0.67, 1.0], "900 K": [0.59, 0.61, 0.75, 1.1]}, "highest_power_factor_over_relaxation_time_1e10_W_per_m_K2_s": {"300 K": 5.5, "600 K": 17, "900 K": 29}, "doping_at_that_power_factor_per_cm3": {"300 K": 1e+20, "600 K": 2e+20, "900 K": 4e+20}, "seebeck_coefficient_at_that_power_factor_microvolt_per_K": {"300 K": -75, "600 K": -114, "900 K": -133}, "with_a_coefficient_of_at_least_100_microvolt_per_K": {"highest_power_factor_over_relaxation_time_1e10_W_per_m_K2_s": {"300 K": 4.4}, "doping_at_that_power_factor_per_cm3": {"300 K": 5e+19}, "seebeck_coefficient_at_that_power_factor_microvolt_per_K": {"300 K": -100}}, "gap_of_these_bands_eV": 1.91}, "structure": {"cell": {"a": 5.308, "c": 10.526}, "sites": [["Cu", "2a", 0, 0, 0], ["Cu", "2c", 0, 0.5, 0.25], ["Zn", "2b", 0, 0, 0.5], ["Ge", "2d", 0, 0.5, 0.75], ["S", "8g", 0.2423, 0.2501, 0.8729]], "relaxed_in": "r²SCAN", "starting_structure": "a calculated one from the Materials Cloud three-dimensional crystals database, as copied in the data set Massive Atomic Diversity"}, "ground_state": {"method": "r²SCAN", "program": "dft", "energy_above_hull_meV_per_atom": 0, "magnetic_order": "none"}, "notes_on_the_results": {"notes": ["The bands are r²SCAN's, corrected by a fit to HSE06's own levels at 45 k-points. Near the edges the fit misses a point that is left out of it by about 2 meV, on average.", "The bands have a gap of 1.91 eV, against a gap of 1.01 eV in r²SCAN with spin–orbit coupling.", "Within 0.3 eV of their bottom, the conduction bands have minima at Γ (one valley) and at the zone-boundary point k = (0.5, 0.5, 0) (2 valleys, 0.14 eV higher). Here k is in the reciprocal axes of the conventional cell. Valleys with a barrier of under 15 meV between them count as one.", "The highest power factor is sought among the dopings of 10¹⁷ to 10²¹ per cm³ that give the coefficient the carriers' own sign, and leave the Fermi level within 0.5 eV of the gap. At 300 K its coefficient is under 100 μV/K in size, so the carriers' own conduction of heat would leave a poor thermoelectric."], "on_the_method": {"known_error": "In our only tests with gaps over 1 eV in r²SCAN, on three oxides and TiCoSb, whose gaps reach 2.2 eV, it fell short of all 14 measured coefficients, typically by a third."}}, "run_times": {"this_property": ["r²SCAN+SOC single point with band energies, 4 runs (8 atoms, 75 k-points): from 7 s (bands at 19 k-points) to 39 s (bands at 136 k-points) on 16 vCPUs, summing to 83 s.", "r²SCAN+SOC single point with band energies, 2 runs (8 atoms, 75 k-points): 11 s (bands at 8 k-points) and 12 s (bands at 3 k-points) on 4 vCPUs.", "Gaussian-process model of a hybrid's correction to the bands, 3 runs: 2 to 3 s each on 4 vCPUs (AMD EPYC), summing to 7 s.", "HSE06+SOC single point with band energies, 2 runs (8 atoms, 32 k-points, light settings): 2.1 min (bands at 16 k-points) and 2.9 min (bands at 21 k-points) on 16 vCPUs.", "BoltzTraP2, band interpolation and Boltzmann transport (8 atoms, 12 bands, 294 irreducible k-points): 7 s on 4 vCPUs (AMD EPYC).", "BoltzTraP2, band interpolation and search for valleys (8 atoms, 12 bands, 294 irreducible k-points): 5 s on 4 vCPUs (AMD EPYC).", "Together these used 1.7 vCPU-hours."]}}